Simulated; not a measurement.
{"formula": "Ba2ZnAl2", "space_group": "Immm", "property": "plasma frequency and Fermi velocity", "method": {"name": "r²SCAN", "program": "The DFT code and BoltzTraP2 26.3.1", "known_error": "In our tests on 28 metals, its plasma frequencies missed the measured ones by 13% in the median and were mostly too high, most of all in the magnets Fe and FeSn, at 1.7 and 2.6 times the measured."}, "notes": ["BoltzTraP2 interpolated the bands from 1408 irreducible k-points. The sums over the Fermi surface are at 300 K, without spin–orbit coupling. The plasma frequency is Drude's, unscreened. All electrons are taken to have one mean free path λ, which isn't calculated. Correlations that make electrons heavier are left out.", "These are the figures of the magnetic order that is given, and can change much with that order."], "caution": "The crystal's structure or ground state is in some doubt; see the notes after the results.", "values": {"plasma_frequency_eV": 3.06, "rms_fermi_velocity_1e5_m_per_s": 4.49, "resistivity_times_mean_free_path_1e-16_ohm_m2": 25.4, "lowest_plasma_frequency_eV": 1.1, "highest_plasma_frequency_eV": 4.26, "resistivity_times_mean_free_path_along_best_axis_1e-16_ohm_m2": 14.8, "resistivity_times_mean_free_path_along_worst_axis_1e-16_ohm_m2": 165, "spin_polarisation_of_current_percent": 9}, "structure": {"cell": {"a": 4.341, "b": 7.146, "c": 10.434}, "sites": [["Ba", "4i", 0, 0, 0.3218], ["Zn", "2b", 0, 0.5, 0.5], ["Al", "4g", 0, 0.1877, 0]], "relaxed_in": "r²SCAN", "starting_structure": "a calculated one from the Alexandria database"}, "ground_state": {"method": "r²SCAN", "program": "dft", "energy_above_hull_meV_per_atom": 61, "magnetic_order": "ferromagnetic", "kind_of_order_is_decided_in_this_method": false}, "notes_on_the_results": {"notes": ["The plasma frequency is 4.26 eV along a, 2.95 along b and 1.10 along c, with a root mean square of 3.06.", "The resistivity times λ is 14.8 × 10⁻¹⁶ Ω m² along a, 22.4 along b and 165 along c, with a harmonic mean of 25.4.", "The mean plasma frequency is 2.26 eV for the majority spin and 2.06 eV for the minority spin, which add in squares. In these sums the two spins have 0.29 and 0.28 states per eV and atom, with root-mean-square velocities of 4.64 and 4.33 × 10⁵ m/s. With one relaxation time, the current's spin polarisation is 9%, in favour of the majority spin.", "The remaining notes are on the crystal's structure and ground state.", "The magnetic order is undecided, since a rougher run with opposed spins, which are slight within the atomic spheres, ended near or below parallel spins and wasn't followed up. DFT often gives a metal weak moments that the real one lacks, so this one's may not be real."]}, "run_times": {"this_property": ["r²SCAN single point with band energies, 7 runs (5 atoms, 576 k-points, spin-polarised): from 14 s (bands at 98 k-points) to 22 s (bands at 1,408 k-points) on 16 vCPUs (AMD EPYC), summing to 2.1 min.", "BoltzTraP2, band interpolation and Boltzmann transport, 4 runs (5 atoms): from 6 s (8 bands, 98 irreducible k-points) to 13 s (9 bands, 1,408 irreducible k-points) on 4 vCPUs (AMD EPYC), summing to 33 s.", "Together these used 36 vCPU-minutes."]}}